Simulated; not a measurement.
{"formula": "K3RhCl6", "space_group": "P2_1/c", "property": "effective masses", "method": {"name": "r²SCAN+rVV10 without spin–orbit coupling or phonons, as the bare bands' conductivity masses, averaged over each edge's carriers at 300 K", "program": "The DFT code and BoltzTraP2 26.3.1"}, "notes": ["A carrier's mass is the harmonic mean over directions.", "The distance to the next band is the least at one k-point, among the states within 0.1 eV of the edge.", "A density-of-states mass gives the effective density of states at 300 K, and can lie under the conductivity mass where a band isn't parabolic.", "Coordinates of k are in the reciprocal axes of the conventional cell.", "The remaining notes are on the crystal's structure and ground state.", "In our tests on compounds of Rh, Ir, Pd, Pt or Au with oxygen or a halogen, the gap in r²SCAN+rVV10 was typically 30 to 50% narrower than HSE06's, which may itself be too wide."], "caution": "Some of these results are doubtful; see the notes after them.", "structure": {"cell": {"a": 12.427, "b": 7.39, "c": 11.743, "beta": 108.12}, "sites": [["K", "4e", 0.0984, 0.0431, 0.3588], ["K", "4e", 0.3168, 0.5696, 0.2648], ["K", "4e", 0.3181, 0.0678, 0.1146], ["Rh", "2a", 0, 0, 0], ["Rh", "2d", 0.5, 0, 0.5], ["Cl", "4e", 0.0928, 0.2391, 0.603], ["Cl", "4e", 0.1188, 0.0024, 0.8786], ["Cl", "4e", 0.1239, 0.6899, 0.641], ["Cl", "4e", 0.3511, 0.6943, 0.0055], ["Cl", "4e", 0.3586, 0.2065, 0.3965], ["Cl", "4e", 0.4999, 0.131, 0.6827]], "relaxed_in": "r²SCAN+rVV10", "starting_structure": "a calculated one from the Materials Project"}, "values": {"electron_mass_mₑ": 2.5, "electron_masses_by_direction_mₑ": {"at 2° from c": 1.7, "along b": 2.2, "at 2° from the normal to the bc plane": 6.1}, "electron_density_of_states_mass_mₑ": 3.7, "effective_density_of_conduction_states_at_300_K_per_cm3": 1.8e+20, "conduction_bottom_at": "zone-boundary point k = (0.5, 0.5, −0.5)", "distance_to_the_next_conduction_band_eV": 0.0, "hole_mass_mₑ": 24, "hole_masses_by_direction_mₑ": {"at 7° from c": 18, "along b": 22, "at 7° from the normal to the bc plane": 40}, "hole_density_of_states_mass_mₑ": 20, "effective_density_of_valence_states_at_300_K_per_cm3": 2.2e+21, "valence_top_at": "Γ", "distance_to_the_next_valence_band_eV": 0.0}, "ground_state": {"method": "r²SCAN+rVV10", "program": "dft", "energy_above_hull_meV_per_atom": 0, "magnetic_order": "none"}, "notes_on_the_results": {"notes": ["Two bands meet at the conduction bottom, to within 5 meV.", "The valence band comes within 0.02 eV of its top at the zone-boundary point k = (0.5, 0.5, −0.5) too.", "A check of the slopes at some points suggests that the interpolation makes the holes about 8% too heavy."], "on_the_method": {"known_error": "We have no test on bands as narrow as its holes', whose masses depend strongly on the functional, and whose real carriers often hop as small polarons."}}, "run_times": {"this_property": ["r²SCAN+rVV10 single point with band energies, 5 runs (40 atoms, 12 k-points): from 22 s (bands at 20 k-points) to 2.5 min (bands at 320 k-points) on 16 vCPUs (AMD EPYC), summing to 9.0 min.", "BoltzTraP2, band interpolation and Boltzmann transport (40 atoms, 20 bands, 393 irreducible k-points): 7 s on 4 vCPUs (AMD EPYC).", "Together these used 2.4 vCPU-hours."]}}